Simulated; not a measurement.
{"formula": "InAsO4", "space_group": "I4_1/a", "property": "effective masses", "method": {"name": "r²SCAN without spin–orbit coupling or phonons, as the bare bands' conductivity masses, averaged over each edge's carriers at 300 K", "program": "The DFT code and BoltzTraP2 26.3.1", "known_error": "We have no test on bands as narrow as its holes', whose masses depend strongly on the functional, and whose real carriers often hop as small polarons, while in our tests the electrons' masses of 12 semiconductors were 8% off HSE06's."}, "notes": ["A carrier's mass is the harmonic mean over directions.", "The distance to the next band is the least at one k-point, among the states within 0.1 eV of the edge.", "Coordinates of k are in the reciprocal axes of the conventional cell.", "The remaining notes are on the crystal's structure and ground state.", "The gap of an oxide of Zn, Cd, In or tetravalent Sn in r²SCAN is often half the real one."], "structure": {"origin_choice": 2, "cell": {"a": 4.833, "c": 11.182}, "sites": [["In", "4a", 0, 0.25, 0.125], ["As", "4b", 0, 0.25, 0.625], ["O", "16f", 0.163, 0.0055, 0.2971]], "relaxed_in": "r²SCAN", "starting_structure": "a calculated one from the Alexandria database"}, "values": {"electron_mass_mₑ": 0.24, "electron_masses_by_direction_mₑ": {"in the ab plane": 0.23, "along c": 0.25}, "electron_density_of_states_mass_mₑ": 0.23, "effective_density_of_conduction_states_at_300_K_per_cm3": 2.9e+18, "conduction_bottom_at": "Γ", "distance_to_the_next_conduction_band_eV": 3.96, "hole_mass_mₑ": 4.3, "hole_masses_by_direction_mₑ": {"in the ab plane": 3.2, "along c": 13}, "hole_density_of_states_mass_mₑ": 15, "effective_density_of_valence_states_at_300_K_per_cm3": 1.4e+21, "valence_top_at": "near k = (0.29, 0.15, 0)", "distance_to_the_next_valence_band_eV": 0.0}, "ground_state": {"method": "r²SCAN", "program": "dft", "energy_above_hull_meV_per_atom": 22, "magnetic_order": "none"}, "notes_on_the_results": {"notes": ["The remaining notes are on the crystal's structure and ground state.", "The crystal lies 22 meV per atom above another structure of this formula, one from our own calculations in space group Pbcn."]}, "run_times": {"this_property": ["r²SCAN single point with band energies, 3 runs (12 atoms, 75 k-points): from 7 s (bands at 1 k-point) to 14 s (bands at 78 k-points) on 4 vCPUs (Intel Xeon), summing to 34 s.", "r²SCAN single point with band energies, 4 runs (12 atoms, 75 k-points): from 11 s to 22 s (both of those: bands at 320 k-points) on 16 vCPUs (Intel Xeon), summing to 62 s.", "BoltzTraP2, band interpolation and Boltzmann transport (12 atoms, 5 bands, 665 irreducible k-points): 33 s on 4 vCPUs (Intel Xeon).", "Together these used 21 vCPU-minutes."]}}